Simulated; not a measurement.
{"formula": "LaNi4CuGa2", "space_group": "R-3m", "property": "relaxed structure and formation energy", "method": {"name": "r²SCAN", "program": "dft", "known_error": "On alloys and other crystals with few anions or none in our tests, it missed measured formation enthalpies by 0.05 eV per atom and volumes by 1.5% on average. Its competing phases and elements may have used any of our builds. Put on one zero, their energies agreed within 0.13 meV per atom in nine of ten, but about one magnetic run in fifty ended in another state."}, "notes": ["A learned potential took the relaxation's first steps, and DFT finished it. No distortion of lower symmetry was looked for, except any that an order of spins or orbitals brings, so the crystal may be unstable against one.", "The hull is built from a list of measured and predicted phases of these elements, in the same method. Most of those were relaxed by a learned potential and then loosely by DFT, which in a few left the potential's cell as it was.", "In our tests the cohesive energies of 22 transition metals missed by 0.4 eV per atom on average, and a compound carries its elements' errors in proportion.", "The states at the Fermi level are averaged over about 0.1 eV.", "A label such as Ni1 counts that element's sites, in the structure's order.", "The formation energy is relative to double hcp La, ferromagnetic fcc Ni, fcc Cu and α-Ga.", "Our list of phases has no other structure of this formula, so none was compared."], "structure": {"cell": {"a": 3.996, "c": 25.419}, "sites": [["La", "3a", 0, 0, 0], ["Ni", "6c", 0, 0, 0.132], ["Ni", "6c", 0, 0, 0.4083], ["Cu", "3b", 0, 0, 0.5], ["Ga", "6c", 0, 0, 0.2318]], "relaxed_in": "r²SCAN", "before_relaxation": {"source": "a calculated one from the Alexandria database", "space_group": "R-3m", "cell": {"a": 4.048, "c": 25.427}, "sites": [["La", "3a", 0, 0, 0], ["Ni", "6c", 0, 0, 0.1309], ["Ni", "6c", 0, 0, 0.4069], ["Cu", "3b", 0, 0, 0.5], ["Ga", "6c", 0, 0, 0.2325]]}}, "values": {"formation_energy_eV_per_atom": -0.335, "energy_above_hull_meV_per_atom": 66, "cohesive_energy_eV_per_atom": 4.35, "band_gap_eV": 0.0, "states_at_fermi_level_per_eV_per_atom": 0.45, "unenhanced_sommerfeld_coefficient_mJ_per_K2_per_mol_of_atoms": 1.06, "density_g_per_cm3": 8.17, "volume_Å3_per_atom": 14.65, "magnetic_order": "none", "dimensions_of_bonding": 3, "is_polar": false, "nearest_neighbours_Å": {"Ni–Cu": 2.33, "Ni–Ga": 2.4, "La–Ni": 2.99}, "neighbours": {"La": "8 Ni (6 at 2.99 and 2 at 3.36 Å), 6 Ga at 3.46 Å and 6 La at 4.00 Å", "Ni1": "4 Ga (3 at 2.43 and 1 at 2.54 Å), 3 Cu at 2.47 Å, 6 Ni (3 at 2.73 and 3 at 2.90 Å) and 1 La at 3.36 Å", "Ni2": "1 Cu at 2.33 Å, 3 Ga at 2.40 Å, 3 Ni at 2.73 Å and 3 La at 2.99 Å", "Cu": "8 Ni (2 at 2.33 and 6 at 2.47 Å) and 6 Ga at 2.84 Å", "Ga": "7 Ni (3 at 2.40, 3 at 2.43 and 1 at 2.54 Å), 3 Cu at 2.84 Å and 3 La at 3.46 Å"}, "shortest_distances_of_other_pairs_Å": {"Cu–Cu": 4.0, "Ga–Ga": 4.0}, "lowest_mixture_of_other_formulas": [{"formula": "LaNi4Ga", "space_group": "Cmmm", "share_of_atoms": 0.469, "formation_energy_eV_per_atom": -0.408, "structure_is_by_analogy": true}, {"formula": "LaNi2Ga3", "space_group": "Cmcm", "share_of_atoms": 0.244, "formation_energy_eV_per_atom": -0.612, "structure_is_by_analogy": true}, {"formula": "Ni2CuGa", "space_group": "I4/mmm", "share_of_atoms": 0.2, "formation_energy_eV_per_atom": -0.26, "structure_is_from": "our own calculations"}, {"formula": "LaNiCu12", "space_group": "Fm-3c", "share_of_atoms": 0.087, "formation_energy_eV_per_atom": -0.094, "structure_is_by_analogy": true}], "energy_above_that_mixture_meV_per_atom": 66}, "notes_on_the_results": {"notes": ["No lower state came from starting with parallel or opposed spins."]}, "run_times": {"relaxation_and_ground_state": ["The learned potential PET-OMat, first guess at the structure, which DFT may not use (8 atoms): 9 s on 4 vCPUs (AMD EPYC).", "r²SCAN single point, 10 runs: from 8 s (8 atoms, 338 k-points, light settings) to 34 s (16 atoms, 169 k-points, spin-polarised, light settings) on 4 vCPUs (AMD EPYC), summing to 2.9 min.", "r²SCAN single point, 2 runs (16 atoms, 196 k-points, spin-polarised, light settings): 20 s each on 16 vCPUs (AMD EPYC).", "r²SCAN relaxation (8 atoms, 392 k-points, 5 steps): 9 s on 16 vCPUs (AMD EPYC).", "r²SCAN single point with band energies (8 atoms, 400 k-points, bands at 276 k-points): 12 s on 16 vCPUs (AMD EPYC).", "Together these used 29 vCPU-minutes."]}}